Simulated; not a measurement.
{"step": "Al(EtCp)(CH3)2* → Al(EtCp)(CH3)* + CH3*", "abbreviations": {"EtCp": "ethylcyclopentadienyl, C7H9"}, "face": "IrAl(110)", "about": "Part of a network of reactions for the thermal atomic layer deposition of IrAl on itself. The slab was cut from the crystal at rev-vdW-DF2's lattice (a = 3.006 Å), and is 6.5 Å thick, with its lowest 50% of atoms held and Al and Ir outermost. In rev-vdW-DF2 it had the lowest surface energy, by only 1 to 3%, of 8 endings of 5 low-index faces that aren't polar, each in its smallest cell, at chemical potentials midway between those of the film's equilibria with its two neighbouring solids. In rev-vdW-DF2's tests of this slab with Cl, CO and an adatom, a finer k-mesh than the energies' moved an energy of adsorption by up to 0.04 eV (2.2%), a wider cell (where the site was the same) by 0.02 eV (1.0%), and more held layers by 0.08 eV (4.1%), where the percentages are of those energies' mean size.", "method": "Plane-wave PAW DFT in our DFT code. rev-vdW-DF2 made the structures and vibrations, from starts that learned potentials proposed, and r²SCAN+rVV10, optB88-vdW and RPBE are single points on those structures. optB88-vdW is close kin to rev-vdW-DF2, so their agreement shows little, and RPBE has no dispersion, so it binds large fragments too weakly. A star marks what is adsorbed. Each fragment is alone in its cell on a clean face, where a film that grows is crowded and rough. Energies are electronic, with no zero-point energy unless they say so. The slab is Al56Ir56, with its lowest 56 atoms held, in a cell of 1.79 nm² by 25 Å, with a dipole correction. Its k-mesh is 2×2 shifted for structures and 2×2 shifted for energies, which are extrapolated from a Gaussian smearing of 0.2 eV. Each energy had a search for lower electronic states. rev-vdW-DF2's also tested for a magnet, and the other methods have spin only where it found one. Wavenumbers are with the slab held still, so by the reduced mass the stretch of a bond to one of its atoms is too low, by up to about half where that atom is much the lighter. Reactants and products are each at their lowest found, and apart, from runs that aren't among those timed here. Free molecules and solids were relaxed in rev-vdW-DF2 too, in cells and meshes of their own, and each method has one cutoff for them and the slab. Atoms count as bonded within 1.22 times the sum of their covalent radii plus 0.1 Å, and hollows of different stacking aren't told apart.", "search": "The learned potential PET-MAD began 18 scans and 40 guesses with the bonds half made, and refined the lowest, which it also tried at 24 other places. Another learned potential climbed from 32 copies of the lowest tops. DFT tried 3 of the lowest paths, and a lower one may exist. Moves between sites and conformers are taken to be faster than the step. One calculator jumped between all these structures, which is the likely cause of any warning on its trajectory's energy.", "known_errors": ["Against 15 barriers of small molecules on Ru, Rh, Ir and NiAl, derived from measurements (three are those of functionals that match molecular beams, one of them RPBE), the mean absolute error was 0.41 eV (46% of the mean size) in rev-vdW-DF2, 0.50 (55%) in r²SCAN+rVV10, 0.35 (39%) in optB88-vdW and 0.16 (18%) in RPBE. On average rev-vdW-DF2 put the 7 from the gas 0.56 eV (77%) too low, the 5 splittings on the surface 0.29 eV (31%) too low and the 3 recombinations 0.28 eV (22%) too high. In rev-vdW-DF2, 29 differences between them of over 0.2 eV (0.87 on average) were 58% off, and 86% had the right sign. So rev-vdW-DF2 missed our pass mark (0.2 eV and 25%, with differences under 50% off and 85% right in sign). RPBE met it. Trends between faces are barely tested. No measured case had a halogen, a precursor or a large ligand, or was on Mo or a silicide.", "In all 26 whole reactions that were checked against tabulated enthalpies (of metal halides, carbonyls and RuO₄), all four methods put the way from the gaseous precursor to the film too far uphill, by a mean 1.6 to 1.9 eV a molecule (47% to 57% of the mean size). Their spread doesn't show this error, and how it's shared among the steps is unknown.", "A random 162 steps were searched again on PET-MAD alone, about three times as hard and from another seed. In rev-vdW-DF2 its top was over 0.1 eV lower (about 14% of a typical barrier) in 24, and that much higher in 11. Only 10 of the lower ones were converged saddles that lead to the products, and those were at most 0.5 eV lower.", "As a test of the program alone, VASP made r²SCAN+rVV10 single points on the same structures for 1099 steps of smaller fragments without spin. Its barriers differed from our DFT code's by a mean 0.004 eV (0.6% of their mean size), and by at most 0.03."], "outcome": "The top is a saddle that was converged on DFT's forces, with a negative curvature along its mode. DFT relaxations from its two sides gave the structures before and after it. Those could stop at 0.05 eV/Å, so either may be a shelf and no true minimum.", "top_above_the_reactants_eV": {"rev-vdW-DF2": 0.31, "r²SCAN+rVV10": 0.25, "optB88-vdW": 0.36, "RPBE": 0.31, "range": "0.11 eV, 36% of their mean size (0.11 eV without RPBE)"}, "top_above_the_free_molecule_eV": {"rev-vdW-DF2": -2.85, "r²SCAN+rVV10": -3.49, "optB88-vdW": -2.5, "RPBE": -0.69, "range": "2.80 eV, 118% of their mean size (0.99 eV without RPBE)", "signs": "agree"}, "reaction_energy_eV": {"rev-vdW-DF2": -0.29, "r²SCAN+rVV10": -0.24, "optB88-vdW": -0.31, "RPBE": -0.48, "range": "0.24 eV, 73% of their mean size (0.07 eV without RPBE)", "signs": "agree"}, "rates": {"about": "By transition-state theory, at kT/h over the highest in free energy of the top and the two sides, with no tunnelling, diffusion or count of equivalent paths. Where two fragments meet, a constant is per site, and is to be multiplied by both coverages. The adsorbate's atoms vibrate harmonically on a rigid slab, with imaginary modes and those under 50 cm⁻¹ raised to that, which understates the entropy of what is loosely bound.", "°C": [200, 300, 400], "forward": {"rev-vdW-DF2_zero_point_change_to_the_top_eV": -0.06, "rev-vdW-DF2_prefactor_over_the_top_at_300_°C_per_s": "5.6e+12", "log10_rate_constant_per_s": {"rev-vdW-DF2": [10.1, 10.6, 11.0], "r²SCAN+rVV10": [10.7, 11.1, 11.3], "optB88-vdW": [9.5, 10.1, 10.6], "RPBE": [10.0, 10.5, 10.9], "range": [1.2, 1.0, 0.7], "range_without_RPBE": [1.2, 1.0, 0.7]}}, "backward": {"rev-vdW-DF2_zero_point_change_to_the_top_eV": -0.05, "rev-vdW-DF2_prefactor_over_the_top_at_300_°C_per_s": "2.3e+11", "log10_rate_constant_per_s": {"rev-vdW-DF2": [5.5, 6.5, 7.2], "r²SCAN+rVV10": [6.6, 7.4, 8.0], "optB88-vdW": [4.8, 5.9, 6.7], "RPBE": [3.4, 4.8, 5.8], "range": [3.2, 2.6, 2.2], "range_without_RPBE": [1.8, 1.5, 1.3]}}, "from_the_gas": {"about": "Of an ideal gas that is trapped at every collision, and then either leaves or takes this step, on 15 sites a nm².", "collisions_per_site_and_s_at_10_Pa": [6600.0, 6000.0, 5500.0], "log10_chance_per_collision": {"rev-vdW-DF2": [0.0, 0.0, 0.0], "r²SCAN+rVV10": [0.0, 0.0, 0.0], "optB88-vdW": [0.0, 0.0, 0.0], "RPBE": [-1.3, -2.6, -3.4], "range": [1.3, 2.6, 3.4], "range_without_RPBE": [0.0, 0.0, 0.0]}}}, "in_rev-vdW-DF2": {"apart": {"Al(EtCp)(CH3)2*": "Al to 1 Al and 2 Ir; C to 1 Ir (×5); C to 1 Al", "Al(EtCp)(CH3)*": "Al to 2 Al and 2 Ir; C to 1 Ir (×4); C to 1 Al", "CH3*": "C to 1 Ir"}, "along_the_path": {"before": {"eV_against_the_top_on_the_structures_mesh": -0.31, "parting_Al1–C2_Å": 2.36, "bonded": "Al to 1 Al and 2 Ir; C to 1 Ir (×5); C to 1 Al"}, "top": {"eV_against_the_top_on_the_structures_mesh": 0.0, "parting_Al1–C2_Å": 3.58, "bonded": "Al to 1 Al and 2 Ir; C to 1 Al and 1 Ir; C to 1 Ir (×4); C to 1 Al"}, "after": {"eV_against_the_top_on_the_structures_mesh": -0.54, "parting_Al1–C2_Å": 4.62, "bonded": "Al to 2 Al and 2 Ir; C to 1 Ir (×5); C to 1 Al"}}, "at_the_top": {"bonds_to_the_slab_Å": {"Al1–Ir(s)": [2.46, 2.66], "Al1–Al(s)": [2.56], "C2–Al(s)": [2.28], "C2–Ir(s)": [2.36], "C17–Ir(s)": [2.26], "C18–Ir(s)": [2.22], "C20–Ir(s)": [2.22], "C22–Ir(s)": [2.21], "C24–Al(s)": [2.31]}, "own_bonds_Å": {"Al1–C6": 1.97, "C10–C14": 1.53, "C14–C17": 1.52, "C17–C18": 1.45, "C18–C20": 1.5, "C20–C22": 1.45, "Al1–C24": 2.2, "C17–C24": 1.53, "C22–C24": 1.52}, "bader_charge_e": -0.1, "bader_charges_e": {"Al1": 2.08, "C2": -0.51, "C6": -0.71, "C10": 0.03, "C14": 0.05, "C17": -0.1, "C18": -0.16, "C20": -0.16, "C22": -0.13, "C24": -0.7}, "work_function_eV": {"clean": 5.18, "with_it": 4.38}, "d_band_centre_of_the_bonded_atoms_when_clean_eV": -1.7, "largest_move_of_a_slab_atom_Å": 0.17, "wavenumbers_cm-1": "95i 75 89 107 109 138 145 152 177 191 196 207 233 257 269 295 348 353 366 413 446 456 561 593 616 622 628 641 669 735 773 819 857 872 925 931 941 958 987 1015 1031 1037 1110 1159 1168 1176 1178 1251 1271 1289 1293 1305 1343 1358 1366 1397 1401 1418 1445 1450 2705 2869 2870 2880 2920 2943 2952 2973 2990 3003 3009 3013 3042 3048 3063", "structure_Å": "Al1 0.00 0.00 1.84; C2 2.08 2.91 1.66; H3 1.52 3.77 2.06; H4 3.16 3.07 1.95; H5 1.77 2.02 2.23; C6 -0.32 0.83 3.60; H7 -0.86 1.78 3.49; H8 0.61 1.03 4.16; H9 -0.94 0.16 4.22; C10 3.55 -0.91 4.35; H11 3.82 -1.93 4.65; H12 2.52 -0.72 4.70; H13 4.21 -0.21 4.88; C14 3.70 -0.73 2.83; H15 3.40 0.31 2.56; H16 4.76 -0.82 2.55; C17 2.88 -1.73 2.03; C18 3.31 -3.11 1.93; H19 4.22 -3.46 2.42; C20 2.09 -3.99 1.91; H21 2.12 -4.98 2.39; C22 0.93 -3.14 1.96; H23 0.01 -3.49 2.43; C24 1.36 -1.70 2.19; H25 1.14 -1.45 3.25; Al(s) 1.15 -1.27 -0.06; Ir(s) -1.33 -0.39 -0.18; Ir(s) 1.21 1.35 -0.11; Al(s) 1.08 4.01 -0.07; Ir(s) 3.56 2.97 -0.18; Ir(s) 3.57 -2.19 -0.07; Ir(s) 1.17 -3.88 -0.10"}}, "notes": ["Whatever has over nine atoms other than H is in a wider cell than the rest. Each energy is taken against its own cell's clean slab.", "No barrier was sought between the gas and its adsorbed state."], "doubts": ["Some of these results are doubtful; see the notes after them."], "notes_on_the_results": {"doubts": ["Al(EtCp)(CH3)2* has a ring that lies on the slab, and holds its Al by only one carbon, so it's well on the way to splitting.", "Al(EtCp)(CH3)* has a ring that lies on the slab, and holds its Al by only one carbon, so it's well on the way to splitting."]}, "run_times": ["a search for a fragment's poses with the learned potential PET-MAD (137 atoms): 1,852 s on 16 vCPUs (Intel Xeon).", "a search for a step's saddles with the learned potential PET-MAD (137 atoms): 1,917 s on 16 vCPUs (Intel Xeon).", "rev-vdW-DF2 search for a saddle and its ends in our DFT code, with the learned potential PET-MAD choosing the steps, 2 runs (137 atoms): 842 to 1,285 s each on 16 vCPUs (AMD EPYC, Intel Xeon).", "rev-vdW-DF2 relaxation of a slab in our DFT code (112 atoms): 81 s on 16 vCPUs (AMD EPYC).", "rev-vdW-DF2 single point on a slab in our DFT code, with a search for lower electronic states, 3 runs (112 to 137 atoms): 57 to 543 s each on 16 vCPUs (AMD EPYC).", "r²SCAN+rVV10 single point on a slab in our DFT code, with a search for lower electronic states, 2 runs (112 to 137 atoms): 245 to 590 s each on 16 vCPUs (AMD EPYC, Intel Xeon).", "optB88-vdW single point on a slab in our DFT code, with a search for lower electronic states, 2 runs (112 to 137 atoms): 75 to 129 s each on 16 vCPUs (AMD EPYC, Intel Xeon).", "RPBE single point on a slab in our DFT code, with a search for lower electronic states, 2 runs (112 to 137 atoms): 50 to 83 s each on 16 vCPUs (AMD EPYC, Intel Xeon).", "searches for saddles and their ends with a learned potential, and not DFT (137 atoms): 46 s on one shared H100.", "rev-vdW-DF2 force constants of an adsorbate by finite differences in our DFT code, 5 runs (137 atoms): 780 to 1,515 s each on 16 vCPUs (AMD EPYC, Intel Xeon)."]}